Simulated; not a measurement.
{"formula": "CuCrO2", "space_group": "R-3m", "property": "relaxed structure and ground state", "method": {"name": "RPBE", "program": "dft", "in_general": "The crystal is relaxed with density functional theory in a plane-wave PAW code, using RPBE, a GGA functional, with spin. DFT starts from a learned potential's guess (PET-MAD or PET-OMat) where that lies near the starting structure, and from the starting structure too where the guess goes far. A few collinear magnetic orders are tried wherever a moment survives, and the relaxation keeps the starting symmetry unless such an order lowers it. All this is at 0 K, for perfectly ordered crystals, without zero-point energy, spin–orbit coupling, a Hubbard U or long-range dispersion forces."}, "caution": "Some of these results are doubtful; see the notes after them.", "values": {"volume_Å3_per_atom": 11.43, "density_g_per_cm3": 5.36, "formation_energy_eV_per_atom": -1.323, "band_gap_eV": 1.35, "least_direct_gap_eV": 1.6, "magnetic_order": "antiferromagnetic", "net_spin_moment_μB_per_formula_unit": 0.0, "largest_atomic_spin_moment_μB": 2.4}, "structure": {"cell": {"a": 3.016, "c": 17.417}, "sites": [["Cu", "3a", 0, 0, 0], ["Cr", "3b", 0, 0, 0.5], ["O", "6c", 0, 0, 0.1078]], "relaxed_in": "RPBE", "starting_structure": "a measured one from the Crystallography Open Database", "before_relaxation": {"space_group": "R-3m", "cell": {"a": 2.973, "c": 17.1}, "sites": [["Cu", "3a", 0, 0, 0], ["Cr", "3b", 0, 0, 0.5], ["O", "6c", 0, 0, 0.1079]]}}, "measured": ["Measured at an unlisted temperature: a = 2.973 Å and c = 17.100 Å (Zeitschrift für Kristallographie 211, 482, 1996; COD 8104066). The relaxed volume is 4.8% larger. In the measured cell, the relaxed fractional coordinates put every atom within 0.01 Å of its measured place."], "notes_on_the_results": {"notes": ["Relaxed CuCrO₂: space group R-3m, 4 atoms in the primitive cell, 11.43 Å³ per atom, 5.36 g/cm³", "Neighbours: Cu has 2 O at 1.88 Å (180° apart). Cr has 6 O at 2.02 Å [CrO₆ octahedron, angles 83 to 97°]. O has 1 Cu at 1.88 Å and 3 Cr at 2.02 Å. The shortest Cu–Cu distance is 3.02 Å, Cr–Cr 3.02 Å and Cu–Cr 3.39 Å.", "Formation energy: −1.323 eV per atom, from fcc Cu (space group Fm-3m), antiferromagnetic bcc Cr (space group Im-3m) and O₂ molecules.", "Magnetism: antiferromagnetic, with no net moment. Spins are opposed in 2/3 of the Cr–Cr pairs at 3.02 Å. The spins form (110) layers 1.5 Å apart, two up and two down. The moments within atomic spheres, whose radii are about 0.4 of each atom's shortest bond and so grow with it, are Cr ±2.40 μB.", "This is the lowest state found from ten collinear starts. On the structure relaxed from parallel spins, rougher runs with fewer k-points give the states these energies in meV per Cr, by the share of Cr–Cr pairs that are opposed: this order (2/3 at 3.05 Å, 1/3 at 5.28 Å and 1/3 at 6.02 Å), −11.7; 2/3 at 3.05 Å, 1/3 at 5.28 Å and half at 6.02 Å, −11.3; 2/3 at 3.05 Å, 1/3 at 5.28 Å and 2/3 at 6.02 Å, −10.9; 2/3 at 3.05 Å, 2/3 at 5.28 Å and 2/3 at 6.02 Å, −9.1; parallel, 0. With each relaxed and with the full k-points, this state lies 22 meV per Cr below parallel spins. The list leaves out further states, from −9.1 up.", "By our own fit to the orders' energies, the Cr–Cr pairs at 3.05 Å favour opposed spins, yet this order has 1/3 of them parallel. So a non-collinear order, which this search leaves out, is likely to be lower on the undistorted crystal, although this order's distortion can make up for that.", "This order strains the crystal by up to 0.6% and shifts atoms by up to 0.02 Å, which is averaged out in the structure above.", "Band gap (RPBE): 1.35 eV, indirect. The least direct gap is 1.60 eV. That is in the zone of the magnetic cell, which is 4 times as large as the crystal's primitive cell and folds its bands."]}, "run_times": {"this_calculation": ["RPBE single point, 16 runs: from 2 s (4 atoms, 196 k-points, light settings) to 21 s (16 atoms, 64 k-points, spin-polarised, light settings) on 4 vCPUs, summing to 2.0 min.", "RPBE single point (16 atoms, 216 k-points, spin-polarised): 14 s on 16 vCPUs (AMD EPYC).", "RPBE relaxation, 2 runs (spin-polarised, 8 steps): 16 s (8 atoms, 100 k-points) and 27 s (4 atoms, 256 k-points) on 4 vCPUs.", "RPBE relaxation (16 atoms, 48 k-points, spin-polarised, 6 steps): 44 s on 16 vCPUs (AMD EPYC).", "RPBE single point with band energies, 3 runs (16 atoms, 216 k-points, spin-polarised): from 19 s (bands at 53 k-points) to 86 s (bands at 125 k-points) on 16 vCPUs (AMD EPYC), summing to 2.1 min.", "Together these used 60 vCPU-minutes."]}}